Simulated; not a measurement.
{"formula": "UO", "space_group": "C2/m", "property": "the gap and the moments in HISS, a hybrid with two range separations", "method": {"name": "a middle-range hybrid, starting from the crystal as relaxed in r²SCAN+U (U = 1 eV on uranium)", "program": "dft", "run_in": "HISS", "in_general": "HISS has exact exchange only at middle range (Lucero et al., 2012). Spin–orbit coupling and zero-point motion are left out. Allowing for those, in our tests it usually beat HSE06 in main-group semiconductors above 1.5 eV (tetrahedral ones mostly within 0.3), copper and silver halides, and wide-gap ionic crystals, though there it stays too narrow. Narrower gaps were too wide, and transition-metal oxides' by up to 3 eV. The DFT code gives the levels and the moments, and our own scripts find the band edges among them.", "caveats": ["The authors of HISS fitted its three parameters partly to the band gaps of a small set of solids, and this crystal may have been among them.", "Rock-salt UO is known only with some C or N in place of O. This is the ideal pure compound."]}, "notes": ["The DFT code calculated the crystal as relaxed in r²SCAN+U, with no atom moved and in its magnetic order, in HISS, which has exact exchange only at middle range, on PBE: at most 36%, where two electrons are 0.8 Å apart, and none where they meet or are far apart."], "caution": "Some of these results are doubtful; see the notes after them.", "structure": {"cell": {"a": 5.926, "b": 3.45, "c": 3.63, "beta": 122.95}, "sites": [["U", "2a", 0, 0, 0], ["O", "2d", 0, 0.5, 0.5]], "relaxed_in": "r²SCAN+U (U = 1 eV on uranium)", "starting_structure": "a calculated one from the Materials Project"}, "values": {"band_gap_by_HISS_in_eV": 0, "excess_of_the_least_direct_gap_over_the_band_gap_by_HISS_in_eV": null}, "notes_on_the_results": {"notes": ["Band gap (HISS): none. The run keeps the crystal's symmetry, so it could miss a gap that needs orbitals or charges to order.", "Band gap (r²SCAN+U): none, so it is a metal. The density of states at the Fermi level, averaged over about 0.1 eV, is 0.34 per eV per atom.", "Moments in HISS: U 2.45 (2.33 before) μB, with a net moment of 0.00 μB per formula unit. This run's coarser k-mesh can itself move a metal's moments by about 0.05 μB."], "on_the_method": {"caveats": ["Band gap (HISS): none. The run keeps the crystal's symmetry, so it could miss a gap that needs orbitals or charges to order."]}}, "run_times": {"this_calculation": ["HISS single point with band energies, 2 runs (4 atoms, 256 k-points, bands at 11 k-points, spin-polarised): 4.2 to 8.4 min each on 16 vCPUs.", "PBEsol+U single point, 3 runs (4 atoms, 60 k-points, spin-polarised): 7 to 37 s each on 4 vCPUs (Intel Xeon), summing to 52 s.", "PBEsol+U search for the lowest filling of the orbitals (4 atoms, 60 k-points, spin-polarised, light settings): 33 s on 4 vCPUs (Intel Xeon).", "HISS single point with band energies, with its SCF unconverged, 4 runs (4 atoms, 256 k-points, bands at 11 k-points, spin-polarised): 29 to 51 s each on 16 vCPUs, summing to 3.0 min.", "Together these used 4.2 vCPU-hours."]}}